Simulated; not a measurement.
{"formula": "Na2Ag3OsO6", "space_group": "C2/m", "property": "Mössbauer parameters", "of": {"nucleus": "189Os"}, "method": {"name": "r²SCAN", "program": "dft", "known_error": "These runs use the DFT code's usual PAW data, as the ground state did."}, "notes": ["The parameters are for atoms at rest. Velocities are for the γ ray of 36.2 keV. The coupling is eQVzz, for the ground level's tabulated quadrupole moment Q of +860 mb (Stone, IAEA, INDC(NDS)-0833, 2021).", "The hyperfine field rests on the calculated magnetic order, leaves out its orbital and dipolar parts, which can be as large, and isn't given as a value. It has hardly been tested at this nucleus, and may be several times off.", "The isomer shift is against a source of ¹⁸⁹Ir, from the density at the nucleus by a straight line that is fitted to the measured shifts of 5 sites. So few sites, none of them in an alloy, make the known error itself unsure, and three of them are complex ions, which we calculated in salts of our own choice. We haven't compared this nucleus's calculated couplings with measured ones.", "Spin–orbit coupling is left out, which can move the gradients at and beside Os. In our tests it moved some heavy elements' by next to nothing, and Bi's in Bi₂Se₃ by over half.", "The gradients are those of the magnetic state, whose order, uneven filling of the orbitals or slight distortion can give a site a gradient or an asymmetry that the structure's symmetry forbids.", "The gradient at Os depends on how its open d shell is filled, which spin–orbit coupling, left out here, can change. In our tests on four salts of Fe with nearly degenerate d orbitals, the splittings were mostly 1.6 to 3 times too large.", "The remaining notes are on the crystal's structure and ground state.", "With spin–orbit coupling a gap in r²SCAN is usually too narrow, so it needn't be nearer the real one than the gap without.", "The magnetic orders were compared without spin–orbit coupling, which is strong on Os, and can change which is lowest.", "r²SCAN can choose the wrong magnetic order, or give one to a crystal that really has none."], "caution": "The crystal's structure or ground state is in some doubt; see the notes after the results.", "structure": {"cell": {"a": 5.62, "b": 9.691, "c": 6.525, "beta": 107.83}, "sites": [["Na", "4g", 0, 0.1665, 0], ["Ag", "2c", 0, 0, 0.5], ["Ag", "4h", 0, 0.349, 0.5], ["Os", "2b", 0, 0.5, 0], ["O", "4i", 0.1642, 0, 0.8281], ["O", "8j", 0.0769, 0.361, 0.8288]], "relaxed_in": "r²SCAN", "starting_structure": "a calculated one from the Alexandria database"}, "values": {"sites": {"Os": {"isomer_shift_mm_per_s": -1.74, "quadrupole_coupling_mm_per_s": -20.55, "Vzz_1e21_V_per_m2": -28.9, "asymmetry": 0.17, "Vzz_axis": "at 56° to its shortest bond (to O)", "contact_hyperfine_field_T": null}}}, "ground_state": {"method": "r²SCAN", "program": "dft", "energy_above_hull_meV_per_atom": 10, "magnetic_order": "antiferromagnetic"}, "notes_on_the_results": {"notes": ["At Os the calculation gives a contact hyperfine field of size 22.5 T.", "By Löwdin's projections in the DFT code, Os's d orbitals hold 5.49 electrons, and dxy + dx²−y² − (dxz + dyz)/2 − dz² is −0.27, with z along the axis of Vzz. These counts move charge from anions to cations, so they compare only between sites with like neighbours, and to about 0.03 electron. A positive imbalance makes Vzz more positive, but uneven p orbitals, which aren't counted, often outweigh it.", "The remaining notes are on the crystal's structure and ground state.", "Without a U, the gap in r²SCAN of a compound with moments on an open d shell can be several times too narrow."]}, "run_times": {"this_property": ["r²SCAN single point with electric field gradients (24 atoms, 288 k-points, spin-polarised): 77 s on 16 vCPUs (Intel Xeon).", "r²SCAN single point (24 atoms, 288 k-points, spin-polarised): 3.3 min on 16 vCPUs (Intel Xeon).", "Together these used 74 vCPU-minutes."]}}